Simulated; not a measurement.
{"series": "A molecule breaks one of a surface atom's bonds (the etchant: HF; the proton's relay: H₂O; the surface: β-Si₃N₄(0001) with 6.0 F and 6.0 NH per nm²; the site: 1; the atom's end groups at first: F; the kind of bond: one to the solid; the earlier steps' gas: HF)", "what_changes": "the number of earlier steps on that atom, and where an atom has unlike bonds the one that breaks", "about": "These values are gathered from the members' own records, and the series may have further members that aren't given here. A pair of members is compared in the methods that have both. The methods disagree on it if two put it in opposite orders, each by more than any stated margin, and it's otherwise too close to tell if one is within that margin. Signs are counted likewise. A percentage is null where the mean size is within the margin. Agreement between methods doesn't show that they're right.", "quantities": [{"quantity": "the barrier from the lowest earlier minimum on the surface to the saddle, in eV"}, {"quantity": "the largest rise on the whole way from the reactants to the products, any desorption included, in eV"}, {"quantity": "the saddle's energy from the gas, in eV"}, {"quantity": "the adsorption energy, in eV", "methods_and_checks": ["Plane-wave PAW DFT on slabs in VASP 6.6.1, with no zero-point terms. A learned potential proposed the structures, r²SCAN+rVV10 converged them, and any other method is a single point on those. Where 17 saddles from the same search were set against experiments, mostly for small molecules on silicon and metals, r²SCAN+rVV10's energy from the gas was off by 0.38 eV on average (70% of their mean size), and too low in 16. Against seven measured activation energies of eliminations from silanes, halodisilanes and germanes in the gas, r²SCAN+rVV10 with zero-point terms was off by 0.18 eV on average (8%), and missed our mark on the changes between like reactions (0.28 eV off, or about 100% of their mean size). On those molecules ωB97M-V (7%) and CCSD(T) (5%) met our marks. The highest step of one atom's removal didn't predict the measured activation energies of eight whole etches of Si and SiO₂, and missed our mark. Three of those, all by halogens or their atoms, had a stage for which no path to a stable product was found, and the other five were off by 0.8 eV on average (about 80%). These checks, and any counts of repeated searches, are from calculations in our DFT code, another code. The quickest 26 of 28 steps that were searched afresh in both codes had the same sort of outcome, though in one a search found only a part of the path. Their r²SCAN+rVV10 barriers and other energies differed by a mean 0.018 eV (under 2%), and by at most 0.05 eV but for two reaction energies (0.13 and 0.28 eV), whose searches probably found different products. The other 2 weren't compared. RPBE has no dispersion term, so can put a state that dispersion binds, as it does a large adsorbed molecule, far too high. The methods' agreement is therefore also counted without it. A value “on a cluster” is a hybrid's on the slab, corrected to the named method on a cluster that is cut from it, and so isn't independent of that hybrid's."], "agreement": {"margin": 0.03, "all methods but CCSD(T) on a cluster and RPBE and ωB97M-V on a cluster": {"on_each_pair's_order": {"agree": 5, "disagree": 0, "too_close_to_tell": 1}}, "all methods": {"on_each_pair's_order": {"agree": 3, "disagree": 0, "too_close_to_tell": 3}}, "HSE06-D3(BJ) against r²SCAN+rVV10": {"on_each_pair's_order": {"agree": 5, "disagree": 0, "too_close_to_tell": 1}, "mean_difference": 0.165, "mean_absolute_difference_as_percent_of_the_mean_size": 14.4}, "rev-vdW-DF2 against r²SCAN+rVV10": {"on_each_pair's_order": {"agree": 5, "disagree": 0, "too_close_to_tell": 1}, "mean_difference": 0.143, "mean_absolute_difference_as_percent_of_the_mean_size": 12.5}, "RPBE against r²SCAN+rVV10": {"on_each_pair's_order": {"agree": 3, "disagree": 0, "too_close_to_tell": 3}, "mean_difference": 0.745, "mean_absolute_difference_as_percent_of_the_mean_size": 65.2}, "ωB97M-V on a cluster against r²SCAN+rVV10": {"on_each_pair's_order": {"agree": 5, "disagree": 0, "too_close_to_tell": 1}, "mean_difference": 0.195, "mean_absolute_difference_as_percent_of_the_mean_size": 17.1}, "CCSD(T) on a cluster against r²SCAN+rVV10": {"on_each_pair's_order": {"agree": 2, "disagree": 0, "too_close_to_tell": 1}, "mean_difference": 0.243, "mean_absolute_difference_as_percent_of_the_mean_size": 22.4}}}, {"quantity": "the reaction energy, in eV", "methods_and_checks": ["Plane-wave PAW DFT on slabs in VASP 6.6.1, with no zero-point terms. A learned potential proposed the structures, r²SCAN+rVV10 converged them, and any other method is a single point on those. Where 17 saddles from the same search were set against experiments, mostly for small molecules on silicon and metals, r²SCAN+rVV10's energy from the gas was off by 0.38 eV on average (70% of their mean size), and too low in 16. Against seven measured activation energies of eliminations from silanes, halodisilanes and germanes in the gas, r²SCAN+rVV10 with zero-point terms was off by 0.18 eV on average (8%), and missed our mark on the changes between like reactions (0.28 eV off, or about 100% of their mean size). On those molecules ωB97M-V (7%) and CCSD(T) (5%) met our marks. The highest step of one atom's removal didn't predict the measured activation energies of eight whole etches of Si and SiO₂, and missed our mark. Three of those, all by halogens or their atoms, had a stage for which no path to a stable product was found, and the other five were off by 0.8 eV on average (about 80%). These checks, and any counts of repeated searches, are from calculations in our DFT code, another code. The quickest 26 of 28 steps that were searched afresh in both codes had the same sort of outcome, though in one a search found only a part of the path. Their r²SCAN+rVV10 barriers and other energies differed by a mean 0.018 eV (under 2%), and by at most 0.05 eV but for two reaction energies (0.13 and 0.28 eV), whose searches probably found different products. The other 2 weren't compared. RPBE has no dispersion term, so can put a state that dispersion binds, as it does a large adsorbed molecule, far too high. The methods' agreement is therefore also counted without it. A value “on a cluster” is a hybrid's on the slab, corrected to the named method on a cluster that is cut from it, and so isn't independent of that hybrid's."], "agreement": {"margin": 0.03, "all methods but RPBE and CCSD(T) on a cluster and ωB97M-V on a cluster": {"on_each_pair's_order": {"agree": 6, "disagree": 0}}, "all methods": {"on_each_pair's_order": {"agree": 6, "disagree": 0}}, "HSE06-D3(BJ) against r²SCAN+rVV10": {"on_each_pair's_order": {"agree": 6, "disagree": 0}, "mean_difference": 0.165, "mean_absolute_difference_as_percent_of_the_mean_size": 22.2}, "rev-vdW-DF2 against r²SCAN+rVV10": {"on_each_pair's_order": {"agree": 6, "disagree": 0}, "mean_difference": 0.112, "mean_absolute_difference_as_percent_of_the_mean_size": 16.5}, "RPBE against r²SCAN+rVV10": {"on_each_pair's_order": {"agree": 6, "disagree": 0}, "mean_difference": 0.16, "mean_absolute_difference_as_percent_of_the_mean_size": 60.6}, "ωB97M-V on a cluster against r²SCAN+rVV10": {"on_each_pair's_order": {"agree": 3, "disagree": 0}, "mean_difference": 0.103, "mean_absolute_difference_as_percent_of_the_mean_size": 11.8}, "CCSD(T) on a cluster against r²SCAN+rVV10": {"on_each_pair's_order": {"agree": 1, "disagree": 0}, "mean_difference": 0.09, "mean_absolute_difference_as_percent_of_the_mean_size": 24.2}}}]}